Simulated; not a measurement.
{"formula": "Cu2HgGeS4", "space_group": "Pmn2_1", "property": "point defect", "of": {"defect": "Cu on Hg's site"}, "method": {"name": "r²SCAN supercell at one k-point, searched from several starting structures in PBEsol, corrected for its size, and set against HSE06's band edges", "program": "VASP 6.6.1, with our DFT code for the band edges and the permittivity, and pydefect 0.10.1 for the correction", "known_error": "This sort of defect wasn't checked systematically, but donors' levels deeper than 0.1 eV were 0.4 eV from measured ones on average, and anion vacancies' 0.6 eV; formation energies were 0.5 eV off for Schottky and Frenkel pairs, nearly all in halides, and a like calculation of neutral oxygen vacancies was 0.8 eV off."}, "notes": ["Charges from +1 to −3 were calculated, in a supercell of 64 atoms whose images lie 11.9 Å apart. There, at one mean-value k-point, away from Γ, VASP relaxed 15 defect structures with PBEsol, and then, with r²SCAN, the best at each charge that the defect held. A relaxation stops, often at its first step in the second functional, once it is predicted to gain under 4 meV more in the first or 8 meV in the second, and that gain is counted. One that runs out of steps may have up to 50 meV left. The size correction (after Kumagai and Oba) uses a static permittivity of 11.6 to 15.2 by axis, from our DFT code's perturbation theory with r²SCAN. That functional gives this crystal a direct gap of only 0.36 eV, so the permittivity is a rough one, from a coarse k-mesh that avoids the points of high symmetry.", "Where Cu has a partly filled d or f shell, its levels are less sure, since r²SCAN misplaces such a shell.", "Only the nearest neighbours are listed, so longer bonds may be left out.", "The remaining notes are on the crystal's structure and ground state.", "r²SCAN puts Cu's and Ag's filled d levels too high, so such a compound's gap is typically 0.6 to 1.1 eV too narrow, and can close."], "caution": "Some of these results are doubtful; see the notes after them.", "structure": {"cell": {"a": 7.704, "b": 6.544, "c": 6.316}, "sites": [["Cu", "4b", 0.2495, 0.1698, 0], ["Hg", "2a", 0, 0.3448, 0.4947], ["Ge", "2a", 0, 0.6776, 0.0033], ["S", "2a", 0, 0.3432, 0.091], ["S", "2a", 0, 0.7088, 0.6479], ["S", "4b", 0.2297, 0.8446, 0.1382]], "relaxed_in": "r²SCAN", "starting_structure": "a calculated one from the Materials Project"}, "values": {"host_band_gap_eV": 1.19, "stable_charges": [0, -1], "transition_levels": [{"charges": "0/-1", "above_valence_band_eV": 0.05, "below_conduction_band_eV": 1.13, "kind": "shallow acceptor"}], "formation_energy_with_fermi_level_at_valence_band_top_eV": {"0": 0.86, "-1": 0.92}, "formation_energy_with_fermi_level_in_mid_gap_eV": 0.32, "growth_for_these_energies": {"favours_the_defect": "most", "chemical_potentials_from_elements_at_0_K_eV": {"Cu": -0.43, "Hg": 0.0}, "in_equilibrium_with": ["elemental Hg", "solid GeS₂ from the Materials Project", "solid HgS from the Materials Project", "solid Cu₅Ge₂S₇ (structure by analogy)"]}}, "ground_state": {"method": "r²SCAN", "program": "our DFT code", "energy_above_hull_meV_per_atom": 1, "magnetic_order": "none"}, "notes_on_the_results": {"notes": ["Aligned by the mean electrostatic potential, HSE06's valence-band top lies 0.65 eV below r²SCAN's, and its conduction-band bottom 0.16 eV above r²SCAN's, whose gap is 0.38 eV with the supercell's settings. These values leave out spin–orbit coupling, which narrows the ground state's gap by 0.02 eV. Unless it is said below, a deep level stays put while those edges move, so its depth changes by that edge's shift.", "The level (0/−1) is shallow: no deeper state of its hole was found by a search that began in PBEsol, and a hydrogen-like model with a calculated band mass of 0.66 free-electron masses binds it by roughly 0.051 eV.", "At a charge of −1, it has 4 S at 2.33 to 2.37 Å, where Hg had 4 S at 2.55 to 2.59 Å.", "These energies put the crystal 1 meV per atom above its competing phases of other formulas, which is within the functional's error, so it is taken as level with them, which narrows the chemical potentials' range or fixes them.", "With the Fermi level less than 0.27 eV below the conduction-band bottom its energy is below zero, so it would form until it had pushed the Fermi level back.", "Another form of this crystal is 2 meV per atom lower, so this one may be unstable to a distortion that this supercell can't hold."]}, "run_times": {"this_property": ["Our DFT code, r²SCAN single point (16 atoms, 36 k-points): 14 s on 4 vCPUs (AMD EPYC).", "Our DFT code, HSE06 single point with band energies (16 atoms, 54 k-points, bands at 1 k-point): 3.7 min on 16 vCPUs (AMD EPYC).", "Our DFT code, r²SCAN single point with band energies (16 atoms, 64 k-points, bands at 4 k-points): 24 s on 4 vCPUs (AMD EPYC).", "Our DFT code, r²SCAN DFPT permittivity and Born charges with their ground state (16 atoms, 36 k-points): 5.1 min on 16 vCPUs (AMD EPYC).", "Our DFT code, r²SCAN DFPT Γ-point phonons with their ground state (16 atoms, 36 k-points): 39 min on 16 vCPUs (AMD EPYC).", "pydefect, finite-size charge corrections, 15 runs: 1 to 3 s each on 4 vCPUs, summing to 37 s.", "Its runs, timed or not, include those on the perfect crystal, and any on an element, but not those behind its hull of competing phases."]}}